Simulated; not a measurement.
{"material": "amorphous B₅₇C₂₅N₁₈ at 1.877 g/cm³", "nominal_atomic_percent": {"B": 57.0, "C": 25.0, "N": 18.0}, "how_its_cells_were_made": "Learned potentials (NEPs) cooled 6 melts of about 100 atoms (starting temperature 3400 to 4100 K) at 7.4 to 130 K/ps, at the stated density. Of several coolings of each, the amorphous one of lowest energy was annealed by the learned potential PET-MAD. The amorphous ones were 5 from NEP89. VASP, in r²SCAN+rVV10 without spin, then relaxed each glass's atoms at 0 K. Springs hindered gas molecules from forming while it was hot. The density is an input. So fast a quench leaves far more dangling bonds than a real film has, and the composition may really crystallise or unmix.", "remarks": ["Some of these results are doubtful; see the notes after them."], "cell": "Number 4 of 5. One cell's values scatter about the glass's.", "atoms_in_the_cell": {"B": 56, "C": 25, "N": 18}, "structure": {"method": "A learned potential's quench, last relaxed in r²SCAN+rVV10 by our DFT code.", "cubic_cell_side_angstrom": 10.08, "positions_angstrom": {"B": [[3.57, 2.48, 2.12], [8.72, 6.62, 9.03], [9.98, 3.75, 1.68], [6.38, 3.58, 7.31], [7.97, 2.6, 1.11], [7.96, 4.16, 3.52], [9.78, 8.65, 4.41], [0.83, 4.86, 3.79], [8.13, 0.27, 5.14], [3.26, 0.25, 8.52], [2.5, 1.38, 6.03], [2.75, 0.47, 3.69], [4.18, 2.67, 4.18], [6.61, 3.37, 4.63], [4.23, 8.77, 8.46], [1.94, 8.76, 5.44], [6.02, 1.11, 7.9], [3.94, 7.61, 9.7], [3.46, 9.35, 1.47], [5.52, 7.16, 6.67], [7.3, 0.17, 1.33], [8.96, 2.25, 9.81], [0.8, 7.76, 7.62], [4.27, 5.45, 0.77], [2.28, 4.41, 1.73], [4.95, 3.49, 2.2], [2.61, 2.85, 0.65], [7.44, 8.12, 5.31], [8.59, 8.05, 1.53], [2.12, 8.16, 3.05], [1.32, 6.36, 4.47], [4.28, 1.64, 8.42], [4.8, 4.63, 6.04], [8.19, 2.78, 4.78], [2.31, 4.33, 5.29], [0.31, 2.93, 5.78], [4.83, 5.6, 8.37], [7.36, 8.88, 9.48], [6.04, 9.42, 8.53], [4.81, 1.42, 6.76], [2.81, 7.06, 1.85], [5.08, 3.74, 9.82], [8.32, 5.36, 1.21], [2.14, 7.8, 6.88], [2.21, 9.01, 8.01], [6.98, 5.62, 5.32], [6.7, 1.79, 3.14], [4.76, 0.15, 9.33], [8.26, 6.65, 3.39], [8.41, 2.23, 7.25], [3.05, 6.49, 6.4], [7.12, 4.79, 9.19], [0.7, 0.58, 5.48], [0.57, 1.27, 7.86], [6.05, 9.74, 6.73], [1.29, 0.57, 10.02]], "C": [[5.64, 2.97, 3.48], [1.67, 0.21, 8.56], [9.29, 1.73, 8.41], [8.48, 8.12, 8.88], [3.7, 3.61, 5.51], [9.58, 7.59, 8.3], [4.1, 0.4, 0.62], [8.49, 7.91, 4.19], [1.33, 2.05, 0.41], [5.26, 8.55, 7.29], [8.38, 3.93, 2.0], [6.31, 4.28, 5.87], [2.25, 0.14, 5.16], [1.08, 1.79, 6.48], [3.81, 2.24, 6.09], [8.25, 5.4, 9.73], [4.0, 2.64, 9.65], [0.14, 2.71, 0.56], [5.83, 4.35, 8.58], [4.44, 5.93, 6.87], [0.58, 9.61, 0.78], [1.2, 7.92, 4.31], [9.88, 8.81, 1.29], [3.93, 1.8, 0.78], [7.58, 1.5, 4.34]], "N": [[0.98, 3.84, 4.86], [7.78, 5.46, 4.1], [7.21, 9.46, 5.85], [3.31, 1.8, 3.39], [7.46, 8.98, 0.92], [6.92, 2.23, 7.5], [8.42, 6.63, 1.94], [4.34, 6.22, 9.59], [8.96, 2.87, 6.02], [7.17, 1.45, 1.75], [3.08, 5.63, 1.62], [0.97, 4.37, 2.4], [2.77, 9.45, 2.75], [6.64, 6.96, 5.78], [5.2, 4.39, 1.07], [3.46, 7.99, 0.94], [9.61, 9.99, 5.03], [2.35, 5.79, 5.35]]}}, "density": {"method": "It's an input.", "g_per_cm3": 1.88}, "pressure": {"method": "The static pressure at that density, in r²SCAN+rVV10 by our DFT code.", "known_error": "It was within 1.5 GPa of VASP's in 19 films. It depends on the quench, and isn't a prediction of a deposited film's stress.", "gpa": -2.9}, "thermal_conductivity": {"method": "Calculated by the harmonic theory of Allen and Feldman, in r²SCAN+rVV10 without spin, by our plane-wave PAW DFT code. That relaxed the cell's atoms again at its volume, to 0.003 eV/Å, and found its force constants by perturbation theory, at 500 eV and the k-point (¼, ¼, ¼). They were interpolated to 4×4×4 wavevectors. The long-ranged forces of the Born charges are left out in this cell, where the filled and empty levels at that k-point, which may be a defect's, lie within 0.5 eV, and the levels there are smeared by 0.05 eV. A mode's diffusivity sums its couplings to the others by the heat flux, and we gave that sum's delta function a Gaussian's standard deviation of 2.3 meV, which is four spacings of the lower half of the modes. The modes have Bose–Einstein statistics, and the structure is frozen at every temperature. Anharmonicity, the long free paths of sound waves, any electrons' heat and a film's interfaces are left out.", "known_error": "It failed its check, and can read far too low. For 17 films of silicon nitride, silicon and carbon at room temperature, it gave a median 0.7 of the measured value, and 0.4 to 1.0 for eight in ten. It told them apart no better than one constant does. Hydrogenated silicon came out at a third of the measured value, and a bulk diamond-like carbon at under a tenth. Three carbon films read 0.8 to 1.5 at room temperature, and 0.4 to 0.9 at 100 K.", "cautions": ["Some of these results are doubtful; see the notes after them."], "at_300_k_w_per_m_k": 1.35, "along_x_y_and_z_at_300_k_w_per_m_k": [1.19, 1.57, 1.29], "by_temperature_w_per_m_k": {"100 K": 0.406, "150 K": 0.685, "200 K": 0.946, "250 K": 1.17, "300 K": 1.35, "400 K": 1.62, "500 K": 1.79, "600 K": 1.9}, "notes_on_the_results": {"cautions": ["In this cell, halving or doubling the Gaussian changes the value at 100 K by 12%."]}}, "notes_on_the_results": {"remarks": ["1 of the 6 melts ended with crystallites or stacked layers, and is left out."]}, "run_times": ["r²SCAN+rVV10 relaxation, perturbation theory and Allen–Feldman sums in our DFT code (99 atoms): 337 s on 16 vCPUs (AMD EPYC)."]}